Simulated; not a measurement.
{"formula": "Ga3AlAs4", "space_group": "P-43m", "property": "a dopant's or impurity's charge states, levels and formation energy", "of": {"defect": "B on Ga's site"}, "series": ["Guests on Ga's site in Ga3AlAs4 (P-43m)", "B on Ga's site in different crystals"], "results": {"r²SCAN": {"method": {"name": "r²SCAN supercell at one k-point, searched from several starting structures in PBEsol, corrected for its size, and set against HSE06's band edges, with the energies of the states that are stable or nearly so from a larger supercell of 96 atoms at four k-points", "program": "VASP 6.6.1 for the supercells and the alignment of the band edges, and our DFT code for the host's permittivities, gap in HSE06 and competing phases, with our own scripts for the search, the relaxations and the size correction", "known_error": "As it's run here, against 16 measured levels of s and p elements on a site (12 in Si or Ge), this method was 0.09 eV off on average, or 7% of the gap (34% at worst), where guessing mid-gap is 31% off. That passed our mark. It gave no value for 2 more. The tests of the method as it's run here weren't blind: the calculation, and our rules for which values count, were refined after results on those cases had been seen, though nothing was fitted to them. Formation energies were checked only for 8 interstitial 3d metals in Si, and were 0.43 eV (16%) from measured ones on average, and mostly too low.", "formation_energies": "They are VASP's, all raised by 0.01 eV, which is our DFT code's difference from it on single points at a charge of 0, each with its own elements. That is because VASP's PAW files here are lighter."}, "values": {"host_band_gap_in_HSE06_eV": 1.67, "stable_charges": [0], "transition_levels": [], "formation_energy_with_fermi_level_at_valence_band_top_eV": {"0": 1.09}, "formation_energy_with_fermi_level_in_mid_gap_eV": 1.09, "growth_for_these_energies": {"favours_the_defect": "most", "chemical_potentials_from_elements_at_0_K_eV": {"B": -0.24, "Ga": -0.9}, "in_equilibrium_with": ["elemental As", "solid B₆As from the Materials Project", "solid GaAs from the Materials Project"]}}, "bader_charges": {"method": "Bader's partition of r²SCAN's density in our DFT code, on VASP's structures and spins, in units of e. They are usually much smaller than formal charges.", "by_the_cell's_charge": {"0": {"guest": 0.25, "atom_that_it_replaces": 0.77, "nearest_neighbours": [{"element": "As", "count": 4, "mean_charge": -0.93, "in_the_perfect_crystal": -1.1}]}}}, "second_code": {"method": "Our DFT code repeated the stable states in r²SCAN as single points on VASP's structures and spins, with its own PAW files and its own energies of the elements. It then searched each for a lower electronic state, with the spin free and the atoms held. The structures, the band edges, any change in a larger supercell and any hydrogen-like estimate are taken from the first calculation, so those aren't checked.", "formation_energy_from_the_elements_in_mid_gap": {"VASP_eV": 1.75, "dft_eV": 1.75, "difference_as_percent": 0.4}, "search_by_charge": {"0": "It found no state more than 0.05 eV lower."}}}, "HSE06": {"method": {"name": "HSE06 supercell at one k-point, with the atoms relaxed from where r²SCAN left them after a search in PBEsol, and corrected for its size, with r²SCAN's changes of energy in a larger supercell of 96 atoms at four k-points", "program": "Our DFT code, after the semilocal runs in VASP 6.6.1, with our own scripts for the search, the relaxations and the size correction", "known_error": "As it's run here, against 18 measured levels of s and p elements on a site (13 in Si or Ge), this method was 0.08 eV off on average, or 9% of the gap (36% at worst), and mostly too high, where guessing mid-gap is 32% off. That passed our mark. The tests of the method as it's run here weren't blind: the calculation, and our rules for which values count, were refined after results on those cases had been seen, though nothing was fitted to them."}, "values": {"host_band_gap_eV": 1.67, "stable_charges": [0], "transition_levels": []}}, "DD-RSH-CAM": {"method": {"name": "DD-RSH-CAM supercell at one k-point, with the atoms relaxed from where r²SCAN left them after a search in PBEsol, and corrected for its size, with r²SCAN's changes of energy in a larger supercell of 96 atoms at four k-points", "program": "Our DFT code, after the semilocal runs in VASP 6.6.1, with our own scripts for the search, the relaxations and the size correction", "known_error": "As it's run here, against 16 measured levels of s and p elements on a site (13 in Si or Ge), this method was 0.10 eV off on average, or 10% of the gap (42% at worst), and mostly too high, where guessing mid-gap is 31% off. That passed our mark. It gave no value for 2 more. The tests of the method as it's run here weren't blind: the calculation, and our rules for which values count, were refined after results on those cases had been seen, though nothing was fitted to them."}, "values": {"host_band_gap_eV": 1.89, "stable_charges": [0], "transition_levels": []}}}, "agreement": "The functionals r²SCAN, HSE06 and DD-RSH-CAM agree that this defect stays neutral, with no donor or acceptor level. These results aren't independent: the hybrids start from r²SCAN's structures and spins, or from each other's, and try no other charge, and r²SCAN takes HSE06's band edges.", "formation_energy_from_the_elements_in_mid_gap": {"about": "The guest comes from its element at 0 K, and any atom that it replaces returns to its own, so no compound limits their chemical potentials. The Fermi level is in the middle of HSE06's gap, and each method has its own lowest charge there. The elements have r²SCAN's structures and magnetic orders in each method, but for weak moments and moves worth under 0.05 eV, and any change that r²SCAN found in a larger supercell is added in each. Unless it's noted otherwise, the r²SCAN and rev-vdW-DF2 values are VASP's, shifted by our DFT code's difference from it on single points in r²SCAN. The HSE06 value comes from the same code and supercells as its levels, with no dispersion forces. The rev-vdW-DF2 value comes from single points in VASP on r²SCAN's structures and spins, at each charge within 0.5 eV of the lowest in r²SCAN. HSE06's and rev-vdW-DF2's formation energies haven't been checked against measurements.", "r²SCAN": {"program": "VASP, shifted towards our DFT code", "charge": 0, "energy_eV": 1.75}, "HSE06": {"program": "our DFT code", "charge": 0, "energy_eV": 1.72, "by_charge_with_fermi_level_at_valence_band_top_eV": {"0": 1.72}}, "rev-vdW-DF2": {"program": "VASP, shifted towards our DFT code", "charge": 0, "energy_eV": 1.36}, "agreement": {"on_the_sign": "they agree", "spread_eV": 0.39, "spread_as_percent_of_the_mean_size": 24}}, "explaining_quantities": {"about": "These are for the first supercell, and the charges that came out stable, except those whose energy is only an estimate. Each functional relaxes from the last one's structure, and stops once it's predicted to gain under 8 meV more (16 in r²SCAN, after its first step), so distances may be a few hundredths of an Å off its own minimum, or still the last one's. One k-point can split bonds that should be equal, by as much as 6% for a soft centre in a narrow gap, and so a splitting of that size doesn't show a real distortion. A guest's move off its site may be false too. Orbitals are Kohn–Sham ones at the supercell's one k-point, which misses the band edges, and count from that functional's own valence-band top with no correction for the cell's charge, so they aren't transition levels. The nearest atoms needn't all be bonded.", "host_band_edges_on_r²SCAN's_structure_with_the_mean_potentials_aligned": {"r²SCAN": {"valence_band_top_eV": 0.0, "conduction_band_bottom_eV": 1.28}, "HSE06": {"valence_band_top_eV": -0.18, "conduction_band_bottom_eV": 1.49}}, "host_static_permittivity_in_r²SCAN_principal_values": [12.6, 12.6, 12.6], "r²SCAN": {"moments_and_shares": "within VASP's atomic spheres", "nearest_atoms_of_the_replaced_atom_Å": {"As": [2.46, 2.46, 2.46, 2.46]}, "by_charge": {"0": {"no_atom_moved_in_this_functional": true, "nearest_atoms_Å": {"As": [2.16, 2.16, 2.16, 2.16]}, "guest_off_its_site_Å": 0.02, "largest_move_of_a_host_atom_Å": 0.31, "the_cell's_moment_μB": 0, "highest_filled_orbital": {"eV": -0.59, "percent_on_the_guest": 0}, "lowest_empty_orbital": {"eV": 1.89, "percent_on_the_guest": 3}}}}, "HSE06": {"moments_and_shares": "Hirshfeld's and Voronoi's, in our DFT code", "nearest_atoms_of_the_replaced_atom_Å": {"As": [2.46, 2.46, 2.46, 2.46]}, "by_charge": {"0": {"no_atom_moved_in_this_functional": true, "nearest_atoms_Å": {"As": [2.16, 2.16, 2.16, 2.16]}, "guest_off_its_site_Å": 0.02, "largest_move_of_a_host_atom_Å": 0.31, "the_cell's_moment_μB": 0, "highest_filled_orbital": {"eV": -0.63, "percent_on_the_guest": 0}, "lowest_empty_orbital": {"eV": 2.24, "percent_on_the_guest": 3}}}}, "DD-RSH-CAM": {"moments_and_shares": "Hirshfeld's and Voronoi's, in our DFT code", "nearest_atoms_of_the_replaced_atom_Å": {"As": [2.46, 2.46, 2.46, 2.46]}, "by_charge": {"0": {"no_atom_moved_in_this_functional": true, "nearest_atoms_Å": {"As": [2.16, 2.16, 2.16, 2.16]}, "guest_off_its_site_Å": 0.02, "largest_move_of_a_host_atom_Å": 0.31, "the_cell's_moment_μB": 0, "highest_filled_orbital": {"eV": -0.61, "percent_on_the_guest": 0}, "lowest_empty_orbital": {"eV": 2.28, "percent_on_the_guest": 2}}}}}, "structure": {"host": {"relaxed_in": "r²SCAN", "relaxed_by": "our DFT code", "cell": {"a": 5.671}, "sites": [["Ga", "3c", 0, 0.5, 0.5], ["Al", "1a", 0, 0, 0], ["As", "4e", 0.2498, 0.2498, 0.2498]], "starting_structure": "an ordered model of a disordered alloy, made by putting other elements into a structure from the Materials Project or the Crystallography Open Database and relaxing it with the learned potential PET-OMat"}, "defect_in_r²SCAN": {"supercell_vectors_Å": [[-5.671, -5.671, 5.671], [-5.671, 5.671, 5.671], [-5.671, 0.0, -11.342]], "the_16_nearest_atoms_from_the_guest_by_charge_Å": {"0": [["As", -1.23, 1.24, -1.26], ["As", 1.25, 1.25, 1.24], ["As", -1.25, -1.25, 1.24], ["As", 1.24, -1.25, -1.26], ["Ga", -2.77, 2.76, 0.0], ["Ga", 2.78, -0.02, 2.76], ["Al", -0.02, 2.77, 2.77], ["Ga", 2.77, 2.76, -0.03], ["Al", 0.01, -2.78, 2.76], ["Ga", 2.77, -2.78, 0.0], ["Ga", -2.77, -2.78, -0.02], ["Ga", -2.77, 0.0, 2.78], ["Ga", -2.77, -0.01, -2.78], ["Al", 0.02, 2.77, -2.79], ["Al", 0.0, -2.78, -2.78], ["Ga", 2.77, 0.0, -2.8]]}}}, "notes": {"on all the methods": ["Charges from +2 to −2 were calculated, in a supercell of 48 atoms whose images lie 9.8 Å apart. There, at one mean-value k-point, away from Γ, VASP relaxed 20 defect structures with PBEsol, and then, with r²SCAN, the best at each charge that the defect held. A relaxation stops, often at its first step in the second functional, once it is predicted to gain under 4 meV more in the first or 8 meV in the second (16 after its first step), and that gain is counted. One that runs out of steps may have up to 50 meV left. The size correction (after Kumagai and Oba) uses a static permittivity of 12.6. Of the structures in PBEsol, 4 began from random distortions, at a charge of 0. Where PBEsol left other forms near the best there, the lowest few were relaxed in r²SCAN too. That stage found no clearly lower state that is counted.", "At a charge of 0, it has 4 As at 2.16 Å, where Ga had 4 As at 2.46 Å.", "An electron that might trap itself beside it wasn't sought.", "Only the nearest neighbours are listed, so longer bonds may be left out.", "Every value leaves out spin–orbit coupling, which in r²SCAN narrows the host's gap by 0.10 eV (8%).", "The host was relaxed with its symmetry kept. On a coarser k-mesh that both codes took, VASP's gap with the supercell's PAW files differs from our DFT code's in HSE06 by −0.017 eV (−1.0%), and in DD-RSH-CAM by −0.084 eV (−4.5%). The conduction-band bottom is set by our DFT code's gap, so depths below it from VASP's cells would change by as much against VASP's own.", "DD-RSH-CAM's share of exact exchange comes from the electronic permittivity in r²SCAN, and wasn't made self-consistent. Fitted to the screening in the random-phase approximation on r²SCAN's bands, its inverse range is 1.20 Å⁻¹.", "The search can still miss a lower structure. In 91 settled defects of a random sample, twelve further random starting structures at each charge that they held lowered the least energy at some Fermi level by over 0.1 eV in 11, in r²SCAN's first supercell. The median of those falls was 0.4 eV (17% of the gap), and the largest 1.9 eV. Counting unstable charges too, 27 of 424 states fell by over 0.1 eV. This record's values include no such further random structures.", "To scale any error here, 0.1 eV is 6% of this crystal's gap in HSE06. The tests and other runs of ours that the methods' notes cite mostly used earlier builds of the programs."], "on r²SCAN": ["Aligned by the mean electrostatic potential, HSE06's valence-band top lies 0.18 eV below r²SCAN's, and its conduction-band bottom 0.21 eV above r²SCAN's, whose gap is 1.28 eV with the supercell's settings. Unless it is said below, a deep level stays put while those edges move, so its depth changes by that edge's shift.", "With r²SCAN, VASP also relaxed the states that are stable or nearly so in a larger supercell, of 96 atoms whose images lie 13.9 Å apart, and corrected them likewise. That changed their energies by +0.02 eV at 0. In that cell they and the perfect crystal were last relaxed with four k-points in place of one, which by itself changed their energies by up to 0.01 eV. The results include those changes, while the structures are the first cell's. Any other charge takes the change of the nearest one that was repeated. Counting from the valence-band top, the first cell alone gave no level in the gap.", "The defect is neutral at every Fermi level, with no level in the gap.", "These energies put the crystal 3 meV per atom above its competing phases of other formulas, which is within the functional's error, so it is taken as level with them, which narrows the chemical potentials' range or fixes them.", "With the Fermi level at the valence-band top, the formation energy is 2.80 eV at a charge of +2. By these runs that charge is never stable, and in a larger cell the defect may not keep it.", "The chemical potentials rest on energies at 0 K in r²SCAN, by our DFT code, of the elements, the host and any competing phases, each relaxed within its symmetry and searched for lower magnetic states in small cells. Those phases were picked from lists of known and predicted crystals by earlier calculations and learned potentials' estimates, so one may have been missed. Unmeasured cells that seem to be only the host with a little of the guest weren't counted."], "on HSE06": ["Our DFT code then relaxed the perfect cell and two of the defect's structures in HSE06, on the same lattice. The perfect cell's atoms hardly moved. The valence-band top and the gap of 1.67 eV are HSE06's by our DFT code for the crystal's own cell, whose atoms were relaxed likewise, but on a k-mesh and with its symmetry kept. That hardly changed the gap.", "At each structure's end our DFT code searched for a lower electronic state, with the net spin free. The atoms were held in that search, so it can miss a state that is lower only once they have moved. For the states that count it found none more than 0.03 eV lower.", "With r²SCAN, VASP also relaxed the states that are stable or nearly so in a larger supercell, of 96 atoms whose images lie 13.9 Å apart, and corrected them likewise. That changed their energies by +0.02 eV at 0. In that cell they and the perfect crystal were last relaxed with four k-points in place of one, which by itself changed their energies by up to 0.01 eV. HSE06 wasn't run in that cell, and its energies at those charges are given the same changes. Any other charge takes the change of the nearest one that was repeated.", "The defect is neutral at every Fermi level, with no level found in the gap. No positive state was found to be stable in the gap. No negative state was found to be stable in the gap.", "Counting from the valence-band top, the study from r²SCAN's energies, in the same gap, has no level in the gap.", "The defect's own relaxation in HSE06 gained 0.03 eV at +2 and 0.00 eV at 0."], "on DD-RSH-CAM": ["Our DFT code then relaxed the perfect cell and two of the defect's structures in DD-RSH-CAM, on the same lattice. The perfect cell's atoms moved by up to 0.01 Å, which gained 0.01 eV, and the defect's structures were given the same moves beforehand. The valence-band top and the gap of 1.89 eV are DD-RSH-CAM's by our DFT code for the crystal's own cell, whose atoms were relaxed likewise, but on a k-mesh and with its symmetry kept. That widened the gap by 0.01 eV. DD-RSH-CAM's share of exact exchange falls from 100% at short range to 9% at long range, which is the inverse of the crystal's electronic permittivity, and is half way between at 0.4 Å.", "At each structure's end our DFT code searched for a lower electronic state, with the net spin free. The atoms were held in that search, so it can miss a state that is lower only once they have moved. For the states that count it found none more than 0.03 eV lower.", "With r²SCAN, VASP also relaxed the states that are stable or nearly so in a larger supercell, of 96 atoms whose images lie 13.9 Å apart, and corrected them likewise. That changed their energies by +0.02 eV at 0. In that cell they and the perfect crystal were last relaxed with four k-points in place of one, which by itself changed their energies by up to 0.01 eV. DD-RSH-CAM wasn't run in that cell, and its energies at those charges are given the same changes. Any other charge takes the change of the nearest one that was repeated.", "The defect is neutral at every Fermi level, with no level found in the gap. No positive state was found to be stable in the gap. No negative state was found to be stable in the gap.", "Counting from the valence-band top, the study from r²SCAN's energies, in HSE06's gap of 1.7 eV, has no level in the gap.", "The defect's own relaxation in DD-RSH-CAM gained 0.03 eV at +2 and 0.00 eV at 0."]}, "run_times": ["HSE06 single point, with a search for lower states, in our DFT code (48 atoms): 113 s on 8 vCPUs (AMD EPYC).", "HSE06 relaxation, with a search for lower states, in our DFT code, 3 runs (48 atoms): 70 to 343 s each on 8 vCPUs (AMD EPYC, Intel Xeon).", "HSE06 band edges of the host in our DFT code (8 atoms): 5 s on 16 vCPUs (AMD EPYC).", "HSE06 relaxation of the host's own cell in our DFT code (8 atoms): 14 s on 8 vCPUs (AMD EPYC).", "HSE06 band edges of the host in our DFT code (8 atoms): 12 s on 8 vCPUs (AMD EPYC).", "DD-RSH-CAM single point, with a search for lower states, in our DFT code (48 atoms): 141 s on 8 vCPUs (AMD EPYC).", "DD-RSH-CAM relaxation, with a search for lower states, in our DFT code, 3 runs (48 atoms): 105 to 236 s each on 8 vCPUs (AMD EPYC).", "DD-RSH-CAM band edges of the host in our DFT code (8 atoms): 8 s on 16 vCPUs (AMD EPYC).", "DD-RSH-CAM relaxation of the host's own cell in our DFT code (8 atoms): 29 s on 8 vCPUs (Intel Xeon).", "DD-RSH-CAM band edges of the host in our DFT code (8 atoms): 76 s on 8 vCPUs (Intel Xeon).", "HSE06 single point of a reference in our DFT code, 2 runs (4 to 12 atoms): 18 to 23 s each on 8 vCPUs (AMD EPYC).", "r²SCAN single point, with a search for lower states, in our DFT code, 2 runs (48 atoms): 27 to 36 s each on 8 vCPUs (AMD EPYC).", "r²SCAN single point of a reference in our DFT code, 2 runs (4 to 12 atoms): 3 to 4 s each on 8 vCPUs (AMD EPYC)."]}